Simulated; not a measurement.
{"material": "amorphous Al₀.₈Y₀.₂O₁.₅ on Ge", "family": "amorphous insulators on silicon, germanium and other cubic channels", "design": {"channel": "Ge", "host": "Al", "guest": "Y", "share": 0.2, "nitrogen": 0}, "what": "one cell of amorphous Al₀.₈Y₀.₂O₁.₅", "formula": "Al37Y9O69", "method": "Quenched from the melt with the learned potential PET-MAD, which also gave the vibrations, and relaxed with its cell in r²SCAN (our DFT code). The gap with vibrations is from one snapshot, so its difference from the gap at rest is noisy. A gap is at Γ. It passes over one filled level for every 20 anions, and up to as many empty ones that are spread over fewer than ten atoms. Our DFT code is version 0.2.0, and VASP is version 6.6.1, in our patched build r10. PET-MAD gives forces in two ways, as the gradient of its energy and by a quicker direct prediction, which needn't agree with it. This cell was quenched with the gradient, and the glasses in the method's own check against measurements with the direct forces. The optical permittivity is from r²SCAN in VASP.", "check_against_measurements": {"summary": "This method failed its check, against internal photoemission from one group on 12 channels and photoemission from seven groups on silicon. Between channels, a change in the insulator's conduction edge over the channel's valence edge was 0.68 eV off (root mean square), where 0.5 was allowed and predicting no change gives 0.70. A change of insulator was 0.69 eV off for electrons, against 0.64, and 0.87 for holes, against 0.92. Without silica, both were about twice as far off as predicting no change. Against internal photoemission, the conduction edges of insulators other than silica lay 0.5 eV too low on silicon, on average, and 0.5 eV too high on germanium. Barriers for holes were 0.7 eV too high on average, and Al₂O₃'s and HfO₂'s on silicon 0.9 to 2.3 eV too high. Nine of the alloy channels weren't compared, SiGe among them. The channel's gap, which the barrier for electrons subtracts, is unchecked, as are the density, the permittivity and the bonds.", "properties": {}}, "caveats": ["By our own rule, a cell is partly crystallised if its cations' strongest Bragg peak is over half a perfect crystal's. Glassy ones have 0.15 to 0.4 of it, and some lie between.", "The hybrid's gaps of these glasses can miss those of real films by about 2 eV either way. Silica's is 9.9 eV against a measured 8.9 (Afanas'ev and Stesmans, 2000)."], "quench_ps": 13.8, "partly_crystallised": false, "density_g_cm3": 3.604, "optical_permittivity_zz": 2.985, "gap_ev": {"r2scan": 4.665, "hse06": 5.703, "dielectric_dependent_pbe0": 7.29, "dielectric_dependent_pbe0_with_vibrations": 6.987}, "cations": {"Al": {"anions_around": 4.486, "median_bond_angstrom": 1.804}, "Y": {"anions_around": 6.778, "median_bond_angstrom": 2.331}}, "largest_force_left_ev_angstrom": 0.025, "structure_from_learned_potential": {"lattice_angstrom": [[11.014, 0.0, 0.0], [0.0, 11.014, 0.0], [0.0, 0.0, 11.014]], "sites_fractional": [["O", 0.4455, 0.944, 0.393], ["O", 0.8225, 0.6159, 0.1954], ["O", 0.6643, 0.4823, 0.0036], ["O", 0.0524, 0.2457, 0.1614], ["Al", 0.4893, 0.3658, 0.3031], ["O", 0.8203, 0.1432, 0.8062], ["O", 0.7368, 0.919, 0.7499], ["Al", 0.695, 0.7567, 0.1845], ["Al", 0.7086, 0.4936, 0.1606], ["Al", 0.2567, 0.235, 0.4518], ["O", 0.4976, 0.831, 0.6675], ["Al", 0.8651, 0.9929, 0.8095], ["Al", 0.4716, 0.8396, 0.0521], ["O", 0.4874, 0.6828, 0.0004], ["Al", 0.6188, 0.9381, 0.6464], ["O", 0.7946, 0.5003, 0.6831], ["Al", 0.5033, 0.669, 0.6781], ["Al", 0.5324, 0.2117, 0.5788], ["Al", 0.841, 0.1935, 0.6569], ["Al", 0.6922, 0.227, 0.3196], ["O", 0.1143, 0.4193, 0.9976], ["O", 0.9734, 0.0477, 0.302], ["O", 0.2883, 0.2564, 0.0528], ["O", 0.7055, 0.2416, 0.6018], ["Al", 0.2446, 0.774, 0.1261], ["Al", 0.754, 0.6549, 0.6686], ["O", 0.9673, 0.2962, 0.6554], ["O", 0.6384, 0.3455, 0.2191], ["O", 0.5668, 0.9245, 0.9392], ["O", 0.4404, 0.6886, 0.4019], ["O", 0.8831, 0.3692, 0.8778], ["Al", 0.1036, 0.4298, 0.4411], ["O", 0.1281, 0.6676, 0.5374], ["Y", 0.664, 0.4272, 0.5449], ["Y", 0.8613, 0.8857, 0.4013], ["O", 0.0377, 0.8974, 0.4932], ["Al", 0.9549, 0.4418, 0.9968], ["Al", 0.0413, 0.0077, 0.6006], ["O", 0.8499, 0.3897, 0.1126], ["O", 0.8266, 0.8785, 0.188], ["O", 0.715, 0.7323, 0.0213], ["O", 0.382, 0.1709, 0.5241], ["O", 0.8477, 0.9083, 0.9456], ["O", 0.2401, 0.4981, 0.3809], ["Al", 0.601, 0.6339, 0.3866], ["Y", 0.4605, 0.0891, 0.8844], ["O", 0.232, 0.0636, 0.2221], ["O", 0.968, 0.5038, 0.49], ["O", 0.5768, 0.2657, 0.4214], ["O", 0.5231, 0.5532, 0.7957], ["Y", 0.7204, 0.2859, 0.9545], ["Al", 0.7008, 0.8405, 0.8954], ["Al", 0.9443, 0.3333, 0.2283], ["Y", 0.932, 0.7382, 0.0763], ["O", 0.1589, 0.1137, 0.5803], ["Y", 0.2228, 0.4223, 0.1806], ["O", 0.5338, 0.0739, 0.6746], ["O", 0.2087, 0.7609, 0.7744], ["O", 0.0942, 0.2631, 0.3955], ["O", 0.2662, 0.6087, 0.0939], ["Al", 0.9937, 0.6172, 0.6012], ["Al", 0.1289, 0.2542, 0.6664], ["O", 0.743, 0.5347, 0.39], ["Al", 0.5987, 0.9328, 0.3669], ["O", 0.157, 0.2288, 0.8158], ["O", 0.4192, 0.4591, 0.1888], ["O", 0.6618, 0.0711, 0.2925], ["O", 0.5947, 0.6146, 0.2116], ["O", 0.6765, 0.7822, 0.3498], ["O", 0.3456, 0.2695, 0.303], ["O", 0.0114, 0.9731, 0.7516], ["O", 0.8769, 0.7248, 0.603], ["O", 0.9718, 0.7216, 0.3493], ["Al", 0.3415, 0.1619, 0.1705], ["Al", 0.2202, 0.319, 0.9241], ["Al", 0.4602, 0.4023, 0.7953], ["Al", 0.083, 0.0909, 0.186], ["O", 0.6859, 0.7032, 0.8051], ["O", 0.3617, 0.6129, 0.6142], ["Al", 0.9253, 0.429, 0.7392], ["Al", 0.8661, 0.9973, 0.0834], ["O", 0.0224, 0.0146, 0.0585], ["Al", 0.6142, 0.6122, 0.926], ["O", 0.3127, 0.4298, 0.8545], ["Al", 0.1132, 0.779, 0.4179], ["O", 0.5043, 0.4812, 0.4192], ["O", 0.4803, 0.1131, 0.1027], ["O", 0.3094, 0.019, 0.7908], ["Al", 0.3675, 0.557, 0.4593], ["Y", 0.1678, 0.9308, 0.8945], ["O", 0.1181, 0.7748, 0.0216], ["Al", 0.2463, 0.7247, 0.6262], ["O", 0.2013, 0.3536, 0.5614], ["O", 0.3992, 0.7666, 0.1923], ["Y", 0.3539, 0.993, 0.5986], ["O", 0.5866, 0.8888, 0.1671], ["O", 0.0174, 0.4663, 0.2789], ["O", 0.269, 0.8338, 0.5075], ["O", 0.6847, 0.9516, 0.5031], ["Al", 0.9657, 0.1656, 0.4068], ["O", 0.3213, 0.8909, 0.0221], ["O", 0.2032, 0.7983, 0.2862], ["O", 0.0408, 0.5376, 0.7327], ["Al", 0.3572, 0.8172, 0.3525], ["Al", 0.6168, 0.0432, 0.139], ["Al", 0.4355, 0.6109, 0.1402], ["O", 0.6228, 0.6366, 0.5713], ["O", 0.9123, 0.0948, 0.544], ["O", 0.8495, 0.2612, 0.3423], ["Y", 0.1669, 0.6021, 0.9007], ["O", 0.4973, 0.3551, 0.6464], ["O", 0.7479, 0.1072, 0.0686], ["O", 0.5367, 0.2785, 0.8757], ["O", 0.9664, 0.5932, 0.961], ["Al", 0.8991, 0.5749, 0.345]]}, "structure_after_r2scan": {"lattice_angstrom": [[10.938, 0.082, 0.078], [0.082, 11.206, -0.022], [0.078, -0.022, 10.912]], "sites_fractional": [["O", 0.4438, 0.9392, 0.3949], ["O", 0.8256, 0.6228, 0.1932], ["O", 0.6669, 0.4879, 0.0071], ["O", 0.0432, 0.2393, 0.1526], ["Al", 0.4908, 0.3678, 0.3013], ["O", 0.8181, 0.1424, 0.8073], ["O", 0.7351, 0.9211, 0.7498], ["Al", 0.6967, 0.7547, 0.1852], ["Al", 0.7124, 0.4969, 0.1674], ["Al", 0.2581, 0.2341, 0.4467], ["O", 0.5003, 0.831, 0.6656], ["Al", 0.8632, 0.9942, 0.8094], ["Al", 0.47, 0.8401, 0.0556], ["O", 0.4871, 0.6857, 0.9996], ["Al", 0.6191, 0.938, 0.6429], ["O", 0.7921, 0.4969, 0.6853], ["Al", 0.507, 0.6711, 0.6803], ["Al", 0.5322, 0.2125, 0.5766], ["Al", 0.8397, 0.1949, 0.6588], ["Al", 0.6903, 0.2238, 0.3141], ["O", 0.1135, 0.4221, 0.0012], ["O", 0.9716, 0.047, 0.2993], ["O", 0.2905, 0.2619, 0.0528], ["O", 0.7044, 0.2423, 0.6007], ["Al", 0.2428, 0.7727, 0.1278], ["Al", 0.7547, 0.6497, 0.6692], ["O", 0.9664, 0.295, 0.6573], ["O", 0.6381, 0.3419, 0.2123], ["O", 0.5665, 0.9284, 0.9455], ["O", 0.4373, 0.686, 0.4033], ["O", 0.8817, 0.3688, 0.8818], ["Al", 0.1033, 0.4256, 0.4409], ["O", 0.1319, 0.6681, 0.5399], ["Y", 0.6642, 0.4246, 0.5432], ["Y", 0.8609, 0.8867, 0.397], ["O", 0.0342, 0.8976, 0.4931], ["Al", 0.9529, 0.4447, 0.9983], ["Al", 0.0405, 0.0078, 0.5997], ["O", 0.8504, 0.3967, 0.119], ["O", 0.8268, 0.8785, 0.1875], ["O", 0.714, 0.7349, 0.0191], ["O", 0.3826, 0.1698, 0.5211], ["O", 0.8464, 0.9085, 0.945], ["O", 0.2403, 0.4964, 0.3842], ["Al", 0.6002, 0.6332, 0.3873], ["Y", 0.4624, 0.0934, 0.881], ["O", 0.2322, 0.0725, 0.2246], ["O", 0.9695, 0.505, 0.4907], ["O", 0.5759, 0.2681, 0.4187], ["O", 0.5269, 0.552, 0.7954], ["Y", 0.7161, 0.291, 0.9656], ["Al", 0.699, 0.8422, 0.8941], ["Al", 0.9455, 0.3316, 0.2296], ["Y", 0.9285, 0.7397, 0.0661], ["O", 0.1584, 0.1112, 0.5803], ["Y", 0.2266, 0.4288, 0.1805], ["O", 0.5345, 0.0743, 0.6717], ["O", 0.2078, 0.7592, 0.7778], ["O", 0.0916, 0.2613, 0.3922], ["O", 0.2673, 0.6099, 0.0961], ["Al", 0.9985, 0.6138, 0.6038], ["Al", 0.1286, 0.2514, 0.6654], ["O", 0.7441, 0.5269, 0.3782], ["Al", 0.5972, 0.9306, 0.3605], ["O", 0.1642, 0.2335, 0.8145], ["O", 0.4224, 0.4633, 0.1888], ["O", 0.6569, 0.0709, 0.2902], ["O", 0.5954, 0.6169, 0.2119], ["O", 0.6765, 0.7784, 0.3512], ["O", 0.3471, 0.274, 0.3008], ["O", 0.0117, 0.973, 0.7521], ["O", 0.8804, 0.7189, 0.612], ["O", 0.9713, 0.7189, 0.355], ["Al", 0.3415, 0.1671, 0.1693], ["Al", 0.2205, 0.3235, 0.9247], ["Al", 0.4617, 0.405, 0.7959], ["Al", 0.0824, 0.091, 0.1824], ["O", 0.6797, 0.7067, 0.8017], ["O", 0.3648, 0.6151, 0.618], ["Al", 0.9246, 0.4272, 0.7412], ["Al", 0.8684, 0.9968, 0.0844], ["O", 0.026, 0.0103, 0.056], ["Al", 0.6154, 0.6138, 0.926], ["O", 0.3131, 0.4345, 0.8577], ["Al", 0.1107, 0.7776, 0.4218], ["O", 0.506, 0.482, 0.4186], ["O", 0.4792, 0.113, 0.0997], ["O", 0.3118, 0.017, 0.7939], ["Al", 0.367, 0.5562, 0.4621], ["Y", 0.1684, 0.9265, 0.8956], ["O", 0.1175, 0.771, 0.0223], ["Al", 0.2487, 0.7268, 0.6284], ["O", 0.2, 0.3479, 0.5585], ["O", 0.3992, 0.7656, 0.1944], ["Y", 0.3532, 0.9949, 0.5967], ["O", 0.5853, 0.8889, 0.1729], ["O", 0.0201, 0.4624, 0.2787], ["O", 0.2674, 0.8356, 0.5118], ["O", 0.6853, 0.9508, 0.4976], ["Al", 0.9639, 0.1638, 0.4049], ["O", 0.3178, 0.888, 0.0271], ["O", 0.2015, 0.7986, 0.2893], ["O", 0.0437, 0.5299, 0.7324], ["Al", 0.356, 0.8152, 0.3554], ["Al", 0.6151, 0.0397, 0.1343], ["Al", 0.437, 0.6128, 0.1408], ["O", 0.6257, 0.6337, 0.5683], ["O", 0.9123, 0.0969, 0.545], ["O", 0.847, 0.2586, 0.3413], ["Y", 0.1683, 0.5999, 0.8998], ["O", 0.4945, 0.3545, 0.6454], ["O", 0.7482, 0.1052, 0.0684], ["O", 0.5375, 0.2824, 0.8774], ["O", 0.9649, 0.592, 0.9564], ["Al", 0.9023, 0.5751, 0.3428]]}, "run_times": ["r²SCAN and HSE06 on the channel's crystal in our DFT code (8 atoms): 44 s on 16 vCPUs (Intel Xeon).", "melt and quench of the insulator on the channel with PET-MAD, 10 runs (254 atoms): 640 to 1,597 s each on 16 vCPUs (AMD EPYC, Intel Xeon).", "r²SCAN relaxation of the stack in our DFT code, 10 runs (254 atoms): 214 to 675 s each on 16 vCPUs (AMD EPYC).", "melt, quench and vibrations of the glass with PET-MAD, on its energy's gradient, 6 runs (115 atoms): 5,129 to 5,191 s each on 4 vCPUs (AMD EPYC).", "r²SCAN relaxation of the glass in our DFT code, 6 runs (115 atoms): 86 to 581 s each on 16 vCPUs (AMD EPYC, Intel Xeon).", "levels of the glass in our DFT code, once with HSE06 and twice with dielectric-dependent PBE0, 6 runs (115 atoms): 126 to 533 s each on 16 vCPUs (AMD EPYC, Intel Xeon)."]}